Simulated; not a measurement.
{"formula": "FePd6Au3", "space_group": "P2_1/m", "property": "relaxed structure and formation energy", "method": {"name": "r²SCAN", "program": "dft", "known_error": "On magnetic metals in our tests, it missed measured formation enthalpies by 0.08 eV per atom and volumes by 2% on average. Its competing phases and elements may have used any of our builds. Put on one zero, their energies agreed within 0.13 meV per atom in nine of ten, but about one magnetic run in fifty ended in another state."}, "notes": ["A learned potential took the relaxation's first steps, and DFT finished it. No distortion of lower symmetry was looked for, except any that an order of spins or orbitals brings, so the crystal may be unstable against one.", "The values with spin–orbit coupling rest on a further run, with no atom moved and the spins started along c. All the others leave it out.", "The hull is built from a list of measured and predicted phases of these elements, in the same method. Most of those were relaxed by a learned potential and then loosely by DFT, which in a few left the potential's cell as it was.", "In our tests the cohesive energies of 22 transition metals missed by 0.4 eV per atom on average, and a compound carries its elements' errors in proportion.", "The states at the Fermi level are averaged over about 0.1 eV.", "A label such as Pd1 counts that element's sites, in the structure's order.", "The formation energy is relative to ferromagnetic bcc Fe, fcc Pd (ferromagnetic in r²SCAN, unlike the real metal; the moments lower that metal by about 10 meV per Pd atom) and fcc Au.", "Our list of phases has no other structure of this formula, so none was compared.", "r²SCAN puts the magnetic metals Cr, Fe and Co too low in energy beside many of their compounds, so one that has been made can seem unstable, most of all where that element is among its competing phases. In our tests, the formation energies of CoSb, Co₂P, Zr₂Co, HfCo₂, FeGe, FeSi and Cr₃Si lay about 0.1 to 0.2 eV per atom above measured ones, but those of Pt's alloys with Cr or Fe (CrPt₃, FePt, FePt₃ and Fe₃Pt) lay about as far below.", "r²SCAN can give a metal moments that are too large, or that the real one lacks, and can choose the wrong order."], "structure": {"cell": {"a": 8.691, "b": 4.008, "c": 8.901, "beta": 92.1}, "sites": [["Fe", "2e", 0.0571, 0.25, 0.3855], ["Pd", "2e", 0.1289, 0.25, 0.6796], ["Pd", "2e", 0.3407, 0.25, 0.3014], ["Pd", "2e", 0.5515, 0.25, 0.8999], ["Pd", "2e", 0.7757, 0.25, 0.5065], ["Pd", "2e", 0.8506, 0.25, 0.8014], ["Pd", "2e", 0.9533, 0.25, 0.1078], ["Au", "2e", 0.2469, 0.25, 0.9957], ["Au", "2e", 0.4482, 0.25, 0.5975], ["Au", "2e", 0.6538, 0.25, 0.207]], "relaxed_in": "r²SCAN", "before_relaxation": {"source": "a guess, made by putting other elements into another crystal's structure, and relaxing or resizing it with learned potentials", "space_group": "P2_1/m", "cell": {"a": 8.668, "b": 4.029, "c": 8.916, "beta": 92.16}, "sites": [["Fe", "2e", 0.0564, 0.25, 0.3852], ["Pd", "2e", 0.1288, 0.25, 0.6795], ["Pd", "2e", 0.339, 0.25, 0.3006], ["Pd", "2e", 0.552, 0.25, 0.9001], ["Pd", "2e", 0.7782, 0.25, 0.5081], ["Pd", "2e", 0.8503, 0.25, 0.8043], ["Pd", "2e", 0.9534, 0.25, 0.1079], ["Au", "2e", 0.2473, 0.25, 0.9933], ["Au", "2e", 0.4488, 0.25, 0.5969], ["Au", "2e", 0.6526, 0.25, 0.209]]}}, "values": {"formation_energy_eV_per_atom": -0.126, "energy_above_hull_meV_per_atom": 6, "cohesive_energy_eV_per_atom": 4.08, "band_gap_eV": 0.0, "states_at_fermi_level_per_eV_per_atom": 0.54, "unenhanced_sommerfeld_coefficient_mJ_per_K2_per_mol_of_atoms": 1.28, "density_g_per_cm3": 13.77, "volume_Å3_per_atom": 15.49, "magnetic_order": "ferromagnetic", "kind_of_order_is_decided_in_this_method": true, "net_moment_μB_per_formula_unit": 4.82, "formation_energy_with_spin_orbit_eV_per_atom": -0.13, "band_gap_with_spin_orbit_eV": 0.0, "states_at_fermi_level_with_spin_orbit_per_eV_per_atom": 0.56, "dimensions_of_bonding": 3, "is_polar": false, "nearest_neighbours_Å": {"Fe–Pd": 2.6, "Pd–Pd": 2.68, "Pd–Au": 2.76}, "neighbours": {"Fe": "10 Pd at 2.60 to 2.74 Å and 2 Fe at 3.05 Å [cuboctahedron]", "Pd1 and Pd4": "3 Fe at 2.63 to 2.71 Å, 5 Pd at 2.68 to 2.86 Å and 4 Au at 2.83 to 2.99 Å", "Pd2": "1 Fe at 2.60 Å, 6 Pd (2 at 2.74, 2 at 2.84 and 2 at 2.87 Å) and 5 Au at 2.76 to 2.88 Å [cuboctahedron]", "Pd3": "5 Pd (1 at 2.77, 2 at 2.85 and 2 at 2.87 Å) and 7 Au at 2.80 to 2.84 Å [cuboctahedron]", "Pd5": "8 Pd at 2.68 to 2.84 Å, 2 Fe at 2.74 Å and 2 Au at 2.85 Å [cuboctahedron]", "Pd6": "1 Fe at 2.60 Å, 7 Pd at 2.73 to 2.91 Å and 4 Au (1 at 2.77, 1 at 2.78 and 2 at 2.79 Å) [cuboctahedron]", "Au1": "10 Pd at 2.77 to 2.96 Å and 2 Au at 2.85 Å [cuboctahedron]", "Au2 and Au3": "8 Pd at 2.76 to 2.99 Å and 4 Au at 2.82 to 2.85 Å [cuboctahedron]"}, "shortest_distances_of_other_pairs_Å": {"Fe–Au": 3.79}, "lowest_mixture_of_other_formulas": [{"formula": "PdAu", "space_group": "I4_1/amd", "share_of_atoms": 0.48, "formation_energy_eV_per_atom": -0.111, "structure_is_from": "our own calculations"}, {"formula": "Fe2Pd7", "space_group": "Fmmm", "share_of_atoms": 0.36, "formation_energy_eV_per_atom": -0.157, "structure_is_by_analogy": true}, {"formula": "FePd4Au3", "space_group": "P4/mmm", "share_of_atoms": 0.16, "formation_energy_eV_per_atom": -0.139, "structure_is_by_analogy": true}], "energy_above_that_mixture_meV_per_atom": 6}, "notes_on_the_results": {"notes": ["The relaxed crystal is itself among the listed phases, one built by analogy with a form of Pd₆Au₃Ga."]}, "run_times": {"relaxation_and_ground_state": ["The learned potential PET-OMat, first guess at the structure, which DFT may not use (20 atoms): 9 s on 4 vCPUs (AMD EPYC).", "r²SCAN single point (20 atoms, 36 k-points, spin-polarised): 65 s on 4 vCPUs (Intel Xeon).", "r²SCAN single point, 20 runs: from 15 s (20 atoms, 150 k-points, light settings) to 3.9 min (80 atoms, 60 k-points, spin-polarised, light settings) on 16 vCPUs, summing to 24 min.", "r²SCAN relaxation, 3 runs (spin-polarised): from 50 s (20 atoms, 126 k-points, 5 steps) to 4.2 min (40 atoms, 144 k-points, 4 steps) on 16 vCPUs (Intel Xeon), summing to 7.5 min.", "r²SCAN single point with band energies (20 atoms, 288 k-points, bands at 213 k-points, spin-polarised): 1.8 min on 16 vCPUs (AMD EPYC).", "r²SCAN single point with density of states (20 atoms, 72 k-points, 576-point k-mesh for the density of states, spin-polarised): 53 s on 16 vCPUs (AMD EPYC).", "r²SCAN+SOC single point with density of states (20 atoms, 72 k-points, 576-point k-mesh for the density of states): 2.2 min on 16 vCPUs (AMD EPYC).", "Together these used 9.6 vCPU-hours."]}}